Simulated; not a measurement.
{"material": "amorphous Ga₇₈Si₂₂ oxide", "family": "amorphous oxide semiconductors", "design": {"base": "Ga", "second": "Si", "second_percent": 22, "third": null, "third_percent": 0, "fourth": null, "fourth_percent": 0}, "nominal_atomic_percent": {"Ga": 29.89, "O": 61.69, "Si": 8.43}, "method": "One cell of this glass, which learned potentials quenched from the melt and DFT then relaxed. One cell's values scatter about the glass's. Springs kept the hot anions from pairing. So fast a quench leaves more disorder than a real glass has, and the composition may really crystallise or unmix. VASP then calculated the cells in r²SCAN+rVV10 at one k-point, without spin. A cell counts as relaxed if no force is over 0.15 eV/Å. A learned potential proposes how the ions follow a strain or a field, and directions in which it slides are pinned. That can leave one cell's modulus a fifth too high. The moduli are Voigt's averages, an upper bound. Neighbours are counted within 1.32 times the cation's usual distance to its three nearest anions, and their means are over the cations. The mean bond length averages each kind of bond's median. The formation energy is from the elements' crystals and molecules, whose runs had their own cutoff and k-meshes, with no correction. The electrons' responses are plain r²SCAN's. The spectrum is of independent electrons on a finer mesh, with the empty bands raised by HSE06's shift. Tauc's line is fitted where α is 30,000 to 200,000 per cm, and no gap is given where it ends well below the cells' lowest transitions. The index is at 633 nm, from ε∞ in a finite field, with that spectrum's dispersion.", "check_against_measurements": {"summary": "Against measurements on dense films and bulk glasses of oxides and oxynitrides, this method's mean error, and its root-mean-square error in a change, were: density 1% low and 5% (45 cases); Young's modulus 18% low and 21% (29 cases); index 1% high and 3% (34 cases); dielectric constant κ 3% low and 37% (76 cases); Tauc gap 13% low and 23% (31 cases, and 1 with no value). Over amorphous materials of all sorts, they were 1% high and 2% for 50 bond lengths, and 1% high and 13% for 53 coordination numbers. No formation energy or thermal conductivity was compared.", "properties": {"density": {"bar": "met", "least_change_taken_as_resolved": "12%"}, "Young's modulus": {"bar": "missed, with an error in a change of 21% (23% among films), against a bar of 11% and 64% for predicting no change", "least_change_taken_as_resolved": "26%"}, "refractive index": {"bar": "missed, with an error in a change of 4.1% among films, against a bar of 3.5% and 19% for predicting no change", "least_change_taken_as_resolved": "7%"}, "dielectric constant κ": {"bar": "missed, with an error in a change of 37% (45% among films), against a bar of 15% and 90% for predicting no change", "least_change_taken_as_resolved": "57%"}, "mean bond length": {"bar": "missed, with an error in a change of 2.7% among films, against a bar of 2% and 22% for predicting no change", "least_change_taken_as_resolved": "4%"}, "mean coordination number": {"bar": "missed, with an error in a change of 13% (15% among films), against a bar of 10% and 69% for predicting no change", "least_change_taken_as_resolved": "17%"}}}, "atoms_in_the_cell": {"Ga": 30, "O": 61, "Si": 8}, "density_g_per_cm3": 4.304, "youngs_modulus_gpa": 84.657, "mean_coordination": 4.526, "mean_bond_length_angstrom": 1.841, "formation_energy_ev_per_atom": -2.183, "static_dielectric_constant": 9.446, "refractive_index": 1.749, "bulk_modulus_gpa": 75.508, "shear_modulus_gpa": 32.235, "electronic_dielectric_constant": 2.991, "hse06_gap_between_levels_at_gamma_ev": 3.803, "failures": [], "structure_from_the_learned_potential": {"cubic_cell_side_angstrom": 10.872, "positions_angstrom": {"Ga": [[10.264, 5.842, 9.796], [7.427, 7.341, 9.986], [3.686, 3.738, 3.498], [5.492, 5.843, 4.746], [4.673, 8.647, 10.662], [6.407, 1.278, 9.751], [8.453, 3.128, 6.768], [7.188, 4.86, 1.959], [5.685, 3.541, 7.494], [4.458, 0.709, 4.023], [4.894, 6.849, 7.783], [1.336, 10.352, 5.425], [6.746, 2.793, 4.624], [1.546, 8.008, 7.535], [7.537, 3.804, 9.873], [0.874, 4.765, 4.19], [7.134, 1.454, 2.013], [9.179, 8.842, 6.409], [6.964, 10.001, 4.172], [1.484, 3.52, 9.779], [10.171, 6.504, 2.53], [9.83, 1.447, 9.255], [2.169, 5.128, 1.31], [2.887, 4.952, 6.419], [8.074, 6.03, 7.5], [2.694, 6.166, 9.44], [4.3, 8.972, 6.032], [9.556, 0.799, 5.828], [9.993, 3.731, 1.064], [4.547, 3.534, 0.003]], "O": [[0.972, 5.285, 9.11], [6.506, 0.842, 3.656], [7.477, 4.211, 8.053], [9.283, 4.355, 10.319], [5.0, 8.115, 1.483], [2.815, 6.615, 7.549], [10.11, 5.705, 4.373], [10.652, 10.794, 2.304], [4.259, 7.197, 9.584], [8.421, 10.181, 5.243], [2.311, 6.718, 0.381], [1.864, 3.17, 3.988], [5.142, 10.044, 4.872], [1.101, 5.732, 2.676], [7.36, 6.97, 0.913], [9.085, 5.058, 2.036], [1.25, 8.978, 1.209], [6.347, 4.362, 0.328], [0.919, 3.896, 0.696], [8.691, 7.04, 6.027], [3.475, 2.031, 0.215], [0.527, 1.38, 5.469], [2.851, 0.811, 5.107], [3.864, 0.416, 2.34], [6.543, 2.332, 6.482], [9.488, 2.123, 1.593], [10.871, 7.466, 6.756], [3.958, 10.3, 10.675], [6.7, 4.631, 5.277], [7.006, 3.178, 2.715], [9.548, 4.889, 6.907], [10.164, 8.242, 2.881], [1.073, 5.346, 5.895], [6.584, 6.561, 8.469], [4.77, 2.549, 4.263], [3.76, 4.338, 1.778], [8.124, 0.016, 1.544], [1.428, 9.474, 3.856], [10.062, 0.203, 10.559], [8.073, 2.038, 9.984], [5.539, 2.891, 9.288], [7.055, 8.515, 3.18], [5.808, 1.151, 0.65], [3.149, 4.413, 9.99], [8.952, 6.827, 9.053], [9.203, 1.577, 7.523], [4.546, 4.931, 7.378], [5.028, 7.239, 5.845], [5.159, 8.876, 7.684], [7.942, 9.094, 7.77], [0.558, 2.25, 9.053], [6.123, 6.105, 2.923], [2.501, 9.233, 6.501], [3.691, 5.195, 4.645], [1.307, 8.124, 9.406], [6.477, 8.941, 9.913], [10.612, 6.936, 0.423], [6.234, 0.213, 8.38], [10.603, 10.089, 6.423], [2.526, 3.115, 6.526], [8.702, 2.38, 5.072]], "Si": [[6.521, 9.528, 8.33], [4.15, 0.683, 0.8], [6.36, 7.578, 2.104], [1.095, 7.827, 0.124], [9.625, 0.524, 1.205], [1.947, 2.161, 5.377], [10.273, 6.09, 5.992], [0.443, 9.353, 2.604]]}}, "structure_relaxed_by_dft": {"cubic_cell_side_angstrom": 10.83, "positions_angstrom": {"Ga": [[10.24, 5.778, 9.75], [7.431, 7.327, 9.948], [3.688, 3.727, 3.497], [5.472, 5.829, 4.732], [4.657, 8.622, 10.632], [6.35, 1.271, 9.688], [8.444, 3.129, 6.726], [7.165, 4.865, 1.934], [5.663, 3.525, 7.423], [4.465, 0.724, 4.01], [4.867, 6.83, 7.763], [1.354, 10.328, 5.417], [6.748, 2.778, 4.597], [1.51, 8.022, 7.506], [7.515, 3.777, 9.821], [0.879, 4.741, 4.15], [7.129, 1.478, 1.971], [9.172, 8.792, 6.391], [6.97, 9.977, 4.143], [1.537, 3.422, 9.774], [10.147, 6.475, 2.491], [9.793, 1.41, 9.221], [2.198, 5.086, 1.269], [2.857, 4.959, 6.409], [8.022, 5.997, 7.456], [2.667, 6.15, 9.395], [4.292, 8.948, 6.007], [9.533, 0.798, 5.798], [9.953, 3.671, 1.077], [4.56, 3.523, 0.007]], "O": [[0.988, 5.206, 9.072], [6.502, 0.862, 3.627], [7.439, 4.195, 8.013], [9.272, 4.282, 10.265], [4.982, 8.121, 1.511], [2.783, 6.623, 7.511], [10.058, 5.672, 4.325], [10.571, 10.766, 2.334], [4.235, 7.175, 9.561], [8.431, 10.142, 5.214], [2.291, 6.714, 0.383], [1.871, 3.142, 3.966], [5.144, 10.003, 4.835], [1.125, 5.71, 2.64], [7.334, 6.939, 0.926], [9.055, 5.026, 2.006], [1.216, 8.969, 1.204], [6.329, 4.365, 0.308], [0.925, 3.819, 0.722], [8.638, 6.995, 5.98], [3.394, 2.045, 0.144], [0.527, 1.38, 5.434], [2.864, 0.812, 5.11], [3.804, 0.501, 2.331], [6.547, 2.292, 6.447], [9.322, 2.075, 1.572], [10.809, 7.437, 6.705], [3.934, 10.275, 10.629], [6.67, 4.618, 5.315], [6.946, 3.196, 2.699], [9.52, 4.846, 6.87], [10.117, 8.213, 2.89], [1.053, 5.33, 5.861], [6.555, 6.547, 8.454], [4.764, 2.558, 4.309], [3.793, 4.299, 1.77], [8.031, 10.773, 1.528], [1.445, 9.444, 3.843], [10.007, 0.148, 10.527], [8.03, 1.995, 9.939], [5.495, 2.884, 9.226], [7.052, 8.447, 3.217], [5.74, 1.227, 0.641], [3.141, 4.429, 10.017], [8.94, 6.784, 9.004], [9.18, 1.573, 7.489], [4.512, 4.921, 7.366], [5.019, 7.224, 5.828], [5.131, 8.85, 7.67], [7.929, 9.048, 7.752], [0.591, 2.169, 9.024], [6.079, 6.077, 2.916], [2.504, 9.218, 6.487], [3.664, 5.198, 4.63], [1.252, 8.105, 9.367], [6.462, 8.929, 9.889], [10.554, 6.892, 0.434], [6.205, 0.222, 8.302], [10.6, 10.045, 6.447], [2.506, 3.115, 6.527], [8.699, 2.388, 5.014]], "Si": [[6.503, 9.494, 8.298], [4.084, 0.72, 0.779], [6.338, 7.552, 2.119], [1.068, 7.808, 0.129], [9.534, 0.462, 1.206], [1.95, 2.159, 5.369], [10.218, 6.053, 5.945], [0.432, 9.328, 2.613]]}}, "run_times": ["melt and quench on the learned potential PET-MAD-S 1.6, 3 runs (99 atoms): 1,923 to 3,446 s each on 16 vCPUs (AMD EPYC, Intel Xeon).", "r²SCAN+rVV10 relaxation in VASP, 6 runs (99 to 102 atoms): 546 to 1,692 s each on 16 vCPUs (AMD EPYC, Intel Xeon).", "r²SCAN response to a field in VASP, 4 runs (99 to 102 atoms): 1,362 to 1,978 s each on 16 vCPUs (AMD EPYC, Intel Xeon).", "r²SCAN+rVV10 force constants in VASP, 4 runs (99 to 102 atoms): 1,032 to 1,287 s each on 16 vCPUs (AMD EPYC, Intel Xeon).", "r²SCAN+rVV10 elastic constants in VASP, 6 runs (99 to 102 atoms): 1,612 to 2,698 s each on 16 vCPUs (AMD EPYC, Intel Xeon).", "HSE06 levels in VASP, 4 runs (99 to 102 atoms): 199 to 315 s each on 16 vCPUs (AMD EPYC, Intel Xeon).", "r²SCAN optical spectrum in VASP, 4 runs (99 to 102 atoms): 1,307 to 1,880 s each on 16 vCPUs (AMD EPYC, Intel Xeon).", "melt and quench on the learned potential PET-MAD-S 1.6 (with VASP's single points, to correct its pressure), 3 runs (102 atoms): 2,881 to 4,160 s each on 16 vCPUs (AMD EPYC)."]}